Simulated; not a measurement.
{"formula": "Mo2FeGaN", "space_group": "P4/mmm", "property": "magnetic ground state among collinear orders", "method": {"name": "r²SCAN", "program": "dft", "known_error": "On metals of V to Ni other than oxides and halides in our tests, it told rightly whether a magnet has a net moment or is an antiferromagnet in 82 of 96, made strong magnets' net moments 14% too large on average, and gave moments to 13 of 22 that have no magnetic order. Its competing phases and elements may have used any of our builds. Put on one zero, their energies agreed within 0.13 meV per atom in nine of ten, but about one magnetic run in fifty ended in another state."}, "notes": ["The moments are spins alone, and a site's is that within a sphere whose radius is about 0.4 of its atom's shortest bond.", "The polarisation is averaged over about 0.1 eV.", "Moments that are too large can reverse the polarisation's sign, as they do in iron.", "In our tests r²SCAN made most magnetic metals' net moments too large, a few by over half. A weak moment can be several times too large, and even a large one may not be real."], "caution": "Some of these results are doubtful; see the notes after them.", "structure": {"cell": {"a": 4.104, "c": 3.768}, "sites": [["Mo", "2e", 0, 0.5, 0.5], ["Fe", "1a", 0, 0, 0], ["Ga", "1c", 0.5, 0.5, 0], ["N", "1b", 0, 0, 0.5]], "relaxed_in": "r²SCAN", "starting_structure": "a calculated one from the Alexandria database"}, "values": {"magnetic_order": "ferromagnetic", "kind_of_order_is_decided_in_this_method": false, "net_moment_μB_per_formula_unit": 1.53, "magnetisation_T": 0.28, "site_moments_μB": {"Mo": -0.13, "Fe": 1.93}, "spin_polarisation_at_fermi_level_percent": 0, "list_of_orders": [{"order": "parallel spins", "energy_meV_per_magnetic_atom": 0}, {"order": "spins opposed in none of the Fe–Fe pairs at 3.77 Å and 3/4 at 4.10 Å", "energy_meV_per_magnetic_atom": 1.2}, {"order": "spins opposed in none of the Fe–Fe pairs at 3.77 Å and half at 4.10 Å", "energy_meV_per_magnetic_atom": 9.2}, {"order": "spins opposed in none of the Fe–Fe pairs at 3.77 Å and all at 4.10 Å", "energy_meV_per_magnetic_atom": 9.8}, {"order": "spins opposed in all of the Fe–Fe pairs at 3.77 Å and all at 4.10 Å", "energy_meV_per_magnetic_atom": 21}]}, "ground_state": {"method": "r²SCAN", "program": "dft", "energy_above_hull_meV_per_atom": 171}, "notes_on_the_results": {"notes": ["By their coarse meshes of k-points, the list's energies can be several meV off.", "The magnetic order is undecided, since the lowest states are too close to rank with confidence. One of them has opposed spins and no net moment, and the values are for another. The pairs that N bridges at over 140° are Fe–N–Fe at 3.77 Å (180°).", "This is the lowest state found from 12 collinear starts. The list's distances and energies, per Fe, are from rougher runs with fewer k-points, on the structure relaxed from parallel spins. With the two compared states relaxed and with the full k-points, the best other state lies 0.3 meV per Fe higher. The list leaves out further states, from +52 up."]}}